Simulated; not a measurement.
{"formula": "Li2Ba2SbAs", "space_group": "P-6m2", "property": "point defect", "of": {"defect": "Fe on Li's site", "site": ["Li", "1d", "1/3", "2/3", 0.5]}, "method": {"name": "HSE06 supercell at one k-point, with the atoms held where r²SCAN+rVV10 left them after a search in PBEsol, and corrected for its size", "program": "VASP 6.6.1, with our DFT code for the band gap and the permittivities, and pydefect 0.10.1 for the correction", "known_error": "Twelve levels of V to Ni in five semiconductors, none an oxide or halide, lay 0.2 eV too near the valence band on average and up to 0.75."}, "notes": ["Charges from +3 to −3 were calculated, in a supercell of 48 atoms whose images lie 9.5 Å apart. There, at one mean-value k-point, away from Γ, VASP relaxed 39 defect structures with PBEsol, and then, with r²SCAN+rVV10, the best at each charge that the defect held. A relaxation stops, often at its first step in the second functional, once it is predicted to gain under 4 meV more in the first or 8 meV in the second, and that gain is counted. One that runs out of steps may have up to 50 meV left. The size correction (after Kumagai and Oba) uses a static permittivity of 17 to 29 by axis. Of two sites it is on the one that is lowest at a charge of +1, by 0.14 eV in PBEsol. Its other charges were started only there, and on another site its levels may differ.", "Where Fe has a partly filled d or f shell, its levels are less sure, since its structures and spins come from semilocal functionals, and a hybrid too can misplace such a shell.", "Only the nearest neighbours are listed, so longer bonds may be left out.", "The remaining notes are on the crystal's structure and ground state.", "Without spin–orbit coupling, a narrow gap in r²SCAN+rVV10 of a compound of Sb, Te, Hg or Tl can be too wide as well as too narrow.", "With spin–orbit coupling a gap in r²SCAN+rVV10 is usually too narrow, so it needn't be nearer the real one than the gap without."], "values": {"host_band_gap_eV": 1.34, "stable_charges": [1, 0], "transition_levels": [{"charges": "+1/0", "above_valence_band_eV": 0.76, "below_conduction_band_eV": 0.58}]}, "structure": {"cell": {"a": 4.76, "c": 8.955}, "sites": [["Li", "1a", 0, 0, 0], ["Li", "1d", "1/3", "2/3", 0.5], ["Ba", "2i", "2/3", "1/3", 0.2402], ["Sb", "1b", 0, 0, 0.5], ["As", "1c", "1/3", "2/3", 0]], "relaxed_in": "r²SCAN+rVV10", "starting_structure": "a calculated one from the Open Quantum Materials Database"}, "ground_state": {"method": "r²SCAN+rVV10", "program": "our DFT code", "energy_above_hull_meV_per_atom": 14, "magnetic_order": "none"}, "notes_on_the_results": {"notes": ["VASP then ran HSE06 on five of the defect's structures and on the perfect cell, with the atoms held. Those are the states that were stable in r²SCAN or might become so, with any other spin that lay lowest in PBEsol but that neither of the two could hold, and the hybrid hasn't tested any other charge. The valence-band top is the perfect cell's highest level, moved by r²SCAN's step from its k-point to the true top, and the gap of 1.3 eV is HSE06's by our DFT code. These values leave out spin–orbit coupling, which narrows the ground state's gap by 0.16 eV.", "As the Fermi level rises through the gap, the defect's charge goes from +1 to 0. (+1/0) lies 0.76 eV above the valence-band top and 0.58 eV below the conduction-band bottom. No negative state was found to be stable in the gap (though the crossing (0/−1) lies only 0.38 eV inside the conduction band).", "Counting from the valence-band top, the study from r²SCAN+rVV10's energies, in the same gap, has (+1/0) at 0.64 eV.", "At a charge of +1, with four unpaired electrons and 97% of the atoms' spin on one Fe, it has 3 Sb at 2.68 Å, where Li had 3 Sb at 2.75 Å. At a charge of 0, with three unpaired electrons and 98% of the atoms' spin on one Fe, it has 3 Sb at 2.71 to 2.75 Å, where Li had 3 Sb at 2.75 Å.", "In HSE06 some of the charge is in a band at a charge of +3 and −3, so those are left out."]}, "run_times": {"this_property": ["Our DFT code, r²SCAN single point, 2 runs (6 atoms): 8 s (75 k-points) and 16 s (320 k-points) on 4 vCPUs (Intel Xeon).", "Our DFT code, r²SCAN single point with band energies, 3 runs (6 atoms): from 9 s (75 k-points, bands at 18 k-points) to 17 s (75 k-points, bands at 56 k-points) on 4 vCPUs (Intel Xeon), summing to 39 s.", "Our DFT code, HSE06 single point with band energies (6 atoms, 108 k-points, bands at 1 k-point): 53 s on 16 vCPUs (Intel Xeon).", "Our DFT code, r²SCAN DFPT Γ-point phonons, permittivity and Born charges with their ground state (6 atoms, 196 k-points, further k-points of its own for the field's response): 49 s on 16 vCPUs (Intel Xeon).", "pydefect, finite-size charge corrections, 48 runs: 2 to 4 s each on 4 vCPUs, summing to 2.1 min.", "Its runs, timed or not, include those on the perfect crystal, and the semilocal search for the defect's structures."]}}